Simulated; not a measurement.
{"formula": "CaH2At2", "space_group": "C2/m", "property": "band gap", "method": {"name": "HSE06, without phonons or spin–orbit coupling, but for the values that name the coupling", "program": "dft", "known_error": "We have no test against measurement on compounds of At, and in our tests on ten ionic halides to which it gave 4 to 6 eV, HSE06 was 1.1 to 2.6 eV narrower than the measured band gap."}, "notes": ["The change that spin–orbit coupling makes to the gap is from HSE06 made self-consistent with it.", "Coordinates of k are in the reciprocal axes of the conventional cell.", "The remaining notes are on the crystal's structure and ground state.", "Nearly all the compounds of At from which the hull is built are copies of like elements' compounds, so a missing competing phase is likelier than usual.", "Spin–orbit coupling, left out unless a result names it, is strong in At. In our r²SCAN tests it raised four astatides' formation energies by 0.2 eV per At atom, lowered KAtF₄'s by as much, and narrowed the astatides' gaps by up to 0.9 eV."], "structure": {"cell": {"a": 7.887, "b": 4.565, "c": 8.885, "beta": 90.34}, "sites": [["Ca", "2a", 0, 0, 0], ["H", "4i", 0.0424, 0, 0.5187], ["At", "4i", 0.3325, 0, 0.7899]], "relaxed_in": "r²SCAN+rVV10", "starting_structure": "a guess, made by putting other elements into another crystal's structure, with its cell estimated from like compounds, by learned potentials and a fit to DFT's volumes"}, "values": {"band_gap_eV": 4.37, "gap_type": "indirect", "valence_top_at": "Γ", "conduction_bottom_at": "zone-boundary point k = (1, 0, −0.5)", "least_direct_gap_eV": 4.58, "least_direct_gap_at": "zone-boundary point k = (0, 0, 0.5)", "band_gap_with_spin_orbit_eV": 3.38, "least_direct_gap_with_spin_orbit_eV": 3.58}, "ground_state": {"method": "r²SCAN+rVV10", "program": "dft", "energy_above_hull_meV_per_atom": 19, "band_gap_eV": 3.78, "band_gap_with_spin_orbit_eV": 2.86, "magnetic_order": "none"}, "notes_on_the_results": {"notes": ["The remaining notes are on the crystal's structure and ground state.", "The crystal's relaxation began in space group P-1 with 5 atoms in the primitive cell, and ended within 0.03 Å of the higher symmetry of space group C2/m."]}, "run_times": {"this_property": ["HSE06 single point with band energies, 2 runs (5 atoms): 7 s (32 k-points, bands at 8 k-points) and 11 s (24 k-points, bands at 1 k-point) on 16 vCPUs.", "HSE06+SOC single point with band energies (5 atoms, 24 k-points, bands at 1 k-point): 2.2 min on 16 vCPUs (Intel Xeon).", "Together these used 41 vCPU-minutes."]}}